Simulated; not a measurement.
{"formula": "PTeCl9", "space_group": "Ima2", "property": "spin–orbit splittings at the band edges", "method": {"name": "r²SCAN with spin–orbit coupling", "program": "dft", "known_error": "In our tests on 11 semiconductors with no atom heavier than tellurium, r²SCAN's split-off energies were typically 5% under the measured ones (in Carrier and Wei, arXiv:cond-mat/0403409), while its gaps are usually too narrow, and its spin splittings have had only one test against measurement (Sakano et al., arXiv:1205.3005)."}, "notes": ["The bands, and so the gap, were made self-consistent with spin–orbit coupling, with no atom moved.", "Coordinates of k are in the reciprocal axes of the conventional cell.", "The remaining notes are on the crystal's structure and ground state.", "The gap of a halide in r²SCAN+rVV10 is typically 25 to 35% too narrow, by our tests."], "values": {"r²SCAN_gap_without_the_coupling_eV": 2.22, "r²SCAN_gap_with_the_coupling_eV": 2.21, "valence_top_at": "near k = (0.04, 0.54, 0)", "conduction_bottom_at": "zone-boundary point k = (1, 0, 0)", "valence_spin_splitting_meV": 3, "conduction_spin_splitting_meV": 0, "conduction_spin_splitting_coefficient_α_eV_Å": "under 0.05"}, "structure": {"cell": {"a": 16.646, "b": 12.184, "c": 11.989}, "sites": [["P", "8c", 0.0094, 0.2237, 0], ["Te", "4b", 0.25, 0.035, 0.2921], ["Te", "4b", 0.25, 0.5984, 0.2144], ["Cl", "4b", 0.25, 0.0987, 0.7195], ["Cl", "4b", 0.25, 0.1252, 0.1121], ["Cl", "4b", 0.25, 0.199, 0.4011], ["Cl", "4b", 0.25, 0.5828, 0.9836], ["Cl", "4b", 0.25, 0.6105, 0.4129], ["Cl", "4b", 0.25, 0.6732, 0.6932], ["Cl", "8c", 0.0525, 0.6304, 0.6006], ["Cl", "8c", 0.0635, 0.6848, 0.9145], ["Cl", "8c", 0.0721, 0.1293, 0.9004], ["Cl", "8c", 0.0822, 0.1836, 0.5855], ["Cl", "8c", 0.098, 0.5884, 0.2159], ["Cl", "8c", 0.0985, 0.0462, 0.2895]], "relaxed_in": "r²SCAN+rVV10", "starting_structure": "a measured one from the Crystallography Open Database"}, "ground_state": {"method": "r²SCAN+rVV10", "program": "dft", "energy_above_hull_meV_per_atom": 0, "magnetic_order": "none"}, "notes_on_the_results": {"notes": ["Without the coupling, neither edge is a threefold level that lies clear of the other bands, so no split-off energy is given.", "Spins at the valence edge: the band's two branches lie 3.4 meV apart. The edge lies 0.174 Å⁻¹ from the zone-boundary point k = (0.5, 0.5, 0), where time reversal makes them meet, and 29 meV higher than the band there. That is more than the splitting, so the edge has been moved by something else, and no linear coefficient describes it.", "Spins at the conduction edge: the band's two branches lie within 1 meV of each other. Near the zone-boundary point k = (1, 0, 0) they have no splitting that is linear in k, or one with a coefficient under 0.05 eV Å. The fit gives about 0.028, which is too small to be resolved here."]}, "run_times": {"this_property": ["r²SCAN single point (44 atoms, 2×2×2 k-mesh): 37 s on 4 vCPUs (AMD EPYC).", "r²SCAN single point (44 atoms, 45 k-points): 18 s on 16 vCPUs (AMD EPYC).", "r²SCAN single point with band energies, 2 runs (44 atoms, 2×2×2 k-mesh): 34 s (bands at 25 k-points) and 49 s (bands at 28 k-points) on 16 vCPUs (AMD EPYC).", "r²SCAN+SOC single point with band energies (44 atoms, 2×2×2 k-mesh, with a search for the band edges over many further k-points): 4.3 min on 16 vCPUs (AMD EPYC).", "Together these used 98 vCPU-minutes."]}}